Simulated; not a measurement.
{"formula": "Tb9Sb5O5", "space_group": "P4/n", "property": "orbital make-up of the electronic states", "method": {"name": "r²SCAN, with Löwdin's projections of the states", "program": "our DFT code", "known_error": "In our tests on 61 crystals, our DFT code and VASP agreed within 0.05 eV on a centre and 1 point on a share nine times in ten, but another choice of orbitals often changes a share by 10 to 60% of itself, and typically moves a centre by 0.1 eV, or by 0.3 for an early metal's d and 0.7 for a metal's p."}, "notes": ["Our DFT code projects the states on free atoms' orbitals, made orthogonal by Löwdin's method, and our own script averages over energy, so counts and shares are approximate.", "A shell's centre is the mean energy of the middle 80% of its filled states, over all its element's atoms, and its marks are the means around their 10% and 90% points. Its count includes its share of the bonds, so a formally empty shell has one too.", "What a shell has below the lowest energy that is counted, as in the 2s bands of N, O and F, is left out, so its count can be short.", "Energies are from the Fermi level, and states are counted down to −12 eV, or −17 for Sb 5s. A shell may have gaps between its marks, so its centre is a mean and needn't be a level. Weight in a distant band can pull a mark far out, and the centre too.", "Densities of states are of both spins, and are converged to about 5%, except beside narrow peaks and in dips. Those at the Fermi level are averaged over about 0.1 eV, so beside a steep edge they take in its tail.", "The rest of the states lies in shells that aren't named, such as most elements' outer s, or in no orbital, as between the atoms. Most metals' empty p shells aren't projected on, so their neighbours' counts and shares take in part of that weight.", "The d shell of Tb is wide enough to take in part of the neighbours' states, so its weight in the filled states and at the Fermi level can be too high.", "These states are calculated without spin–orbit coupling, which would split Sb 5p.", "The remaining notes are on the crystal's structure and ground state.", "Tb is calculated as trivalent, with its 4f electrons held in the core, so their moment and levels are left out. Its PAW file is pslibrary's, regenerated with an added f projector that was set by agreement with VASP.", "The ground state's values with spin–orbit coupling are our DFT code's without it, plus the changes that VASP finds in r²SCAN, since our DFT code can't add it with our PAW files that hold 4f electrons in the core."], "values": {"filled_shells": {"Tb 5d": {"electrons_per_atom": 1.8, "centre_eV": -4.13, "lower_mark_eV": -8.2, "upper_mark_eV": -1.1}, "Sb 5s": {"electrons_per_atom": 1.5, "centre_eV": -9.92, "lower_mark_eV": -10.3, "upper_mark_eV": -8.9}, "Sb 5p": {"electrons_per_atom": 3.9, "centre_eV": -2.95, "lower_mark_eV": -4.4, "upper_mark_eV": -2.0}, "O 2p": {"electrons_per_atom": 4.8, "centre_eV": -6.0, "lower_mark_eV": -6.8, "upper_mark_eV": -4.8}}, "states_at_the_fermi_level_per_eV_per_atom": 0.23, "mean_states_per_eV_per_atom_in_ranges_from_the_fermi_level": {"−1.5 to 0 eV": 0.083, "−0.3 to 0 eV": 0.21, "0 to 0.3 eV": 0.3, "0 to 1.5 eV": 0.44}, "shares_at_the_fermi_level_percent": {"Tb 5d": 83, "Sb 5p": 8, "O 2p": 3, "Sb 5s": 1, "the rest": 6}, "states_at_the_fermi_level_per_eV_per_atom_of_its_element": {"Tb 5d": 0.41, "Sb 5s": 0.004, "Sb 5p": 0.067, "O 2p": 0.025}}, "structure": {"origin_choice": 2, "cell": {"a": 9.878, "c": 8.888}, "sites": [["Tb", "2c", 0.25, 0.25, 0.172], ["Tb", "8g", 0.0241, 0.1674, 0.5015], ["Tb", "8g", 0.0449, 0.6461, 0.1587], ["Sb", "2c", 0.25, 0.25, 0.8186], ["Sb", "8g", 0.0542, 0.6541, 0.8017], ["O", "2c", 0.25, 0.25, 0.4353], ["O", "8g", 0.0246, 0.6298, 0.413]], "relaxed_in": "r²SCAN", "starting_structure": "a measured one from the Crystallography Open Database"}, "ground_state": {"method": "r²SCAN", "program": "our DFT code", "energy_above_hull_meV_per_atom": 0, "magnetic_order_without_4f_moments": "none"}, "notes_on_the_results": {"notes": ["Within 1.5 eV of the Fermi level the density of states, per eV and atom and averaged over about 0.1 eV, is highest (0.64) at +0.95 eV. Within 1.5 eV of the Fermi level it is lowest (0.004) at −1.05 eV."]}, "run_times": {"this_property": ["Our DFT code, r²SCAN single point with density of states (38 atoms, 4×4×4 k-mesh, 392-point k-mesh for the density of states): 3.0 min on 16 vCPUs (AMD EPYC)."]}}